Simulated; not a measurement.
{"formula": "Fe3P", "space_group": "I-4", "property": "relaxed structure and ground state", "method": {"name": "vdW-DF2", "program": "VASP 6.6.1", "in_general": "The crystal is relaxed with density functional theory in VASP, a plane-wave PAW code, using vdW-DF2, a nonlocal van der Waals functional, with spin. DFT starts from a learned potential's guess (PET-MAD or PET-OMat) where that lies near the starting structure, and from the starting structure too where the guess goes far. A few collinear magnetic orders are tried wherever a moment survives, and the relaxation keeps the starting symmetry unless such an order lowers it. All this is at 0 K, for perfectly ordered crystals, without zero-point energy, spin–orbit coupling or a Hubbard U. VASP gives the energies, forces and stresses, and our own optimiser moves the atoms and the cell, with the stress corrected for the finite cutoff.", "caveats": ["This functional's exchange is a GGA's, which makes a magnetic insulator's gap far too narrow, or closes it. In our test rev-vdW-DF2 gave NiCl₂ 1.0 eV, where HSE06 gave 4.2."]}, "notes": ["This functional's exchange is a GGA's, which makes a magnetic insulator's gap far too narrow, or closes it. In our test rev-vdW-DF2 gave NiCl₂ 1.0 eV, where HSE06 gave 4.2."], "structure": {"cell": {"a": 9.293, "c": 4.472}, "sites": [["Fe", "8g", 0.0312, 0.137, 0.2425], ["Fe", "8g", 0.0786, 0.6049, 0.0178], ["Fe", "8g", 0.1678, 0.72, 0.4894], ["P", "8g", 0.0459, 0.21, 0.7464]], "relaxed_in": "vdW-DF2", "starting_structure": "a calculated one from the Materials Project", "before_relaxation": {"space_group": "I-4", "cell": {"a": 9.099, "c": 4.389}, "sites": [["Fe", "8g", 0.0269, 0.1384, 0.2481], ["Fe", "8g", 0.0817, 0.6032, 0.0112], ["Fe", "8g", 0.1709, 0.717, 0.4893], ["P", "8g", 0.0425, 0.2062, 0.7467]]}}, "values": {"volume_Å3_per_atom": 12.07, "density_g_per_cm3": 6.83, "formation_energy_eV_per_atom": -0.134, "band_gap_eV": 0.0, "magnetic_order": "ferromagnetic", "net_spin_moment_μB_per_formula_unit": 5.95, "largest_atomic_spin_moment_μB": 2.3}, "notes_on_the_results": {"notes": ["Relaxed Fe₃P: space group I-4, 16 atoms in the primitive cell, 12.07 Å³ per atom, 6.83 g/cm³", "Neighbours: Fe1 has 4 P at 2.32 to 2.40 Å and 10 Fe at 2.53 to 2.95 Å. Fe2 has 2 P at 2.36 and 2.40 Å and 12 Fe at 2.44 to 2.95 Å. Fe3 has 3 P (1 at 2.30, 1 at 2.39 and 1 at 2.45 Å) and 10 Fe at 2.51 to 2.87 Å. P has 9 Fe at 2.30 to 2.45 Å.", "Formation energy: −0.134 eV per atom, from ferromagnetic bcc Fe (space group Im-3m) and black P (space group Cmce; measured enthalpies usually start from red P or else from white P, which lies higher).", "Magnetism: ferromagnetic, with a net moment of 5.95 μB per formula unit (μ₀M = 1.436 T). The moments within atomic spheres, whose radii are about 0.4 of each atom's shortest bond and so grow with it, are Fe1 1.70, Fe2 2.30, Fe3 2.08, P −0.08 μB.", "This is the lowest state found from 23 collinear starts (one more did not converge). On the structure relaxed from parallel spins, rougher runs with fewer k-points give the states these energies in meV per Fe, by the share of pairs that are opposed: parallel, 0; none of Fe2–Fe3 at 2.51 Å, none of Fe1–Fe3 at 2.53 Å, all at 2.62 Å and none of Fe2–Fe2 at 2.70 Å, +46; all of Fe2–Fe3 at 2.51 Å, none of Fe1–Fe3 at 2.53 Å, none at 2.62 Å and none of Fe2–Fe2 at 2.70 Å, +75. With each relaxed and with the full k-points, the best other state lies 35 meV per Fe higher. The list leaves out further states, from +80 up.", "Band gap (vdW-DF2): none, so it is a metal. The density of states at the Fermi level, averaged over about 0.1 eV, is 0.90 per eV per atom. Its spin polarisation is 39%, in favour of the minority spin."]}, "run_times": {"this_calculation": ["VASP, vdW-DF2 single point, 26 runs: from 81 s (16 atoms, 24 k-points, spin-polarised, light settings) to 43 min (32 atoms, 80 k-points, spin-polarised, light settings) on 32 vCPUs, summing to 4.5 h.", "The learned potential PET-OMat, finite-difference Hessian to precondition DFT's relaxation, 3 runs: from 14 s to 17 s (both of those: 32 atoms) on 4 vCPUs (AMD EPYC), summing to 46 s.", "VASP, vdW-DF2 relaxation, 3 runs (spin-polarised): from 21 min (16 atoms, 160 k-points, 5 steps) to 2.4 h (32 atoms, 72 k-points, 7 steps) on 32 vCPUs, summing to 4.6 h.", "VASP, vdW-DF2 single point, with its SCF unconverged, 2 runs (16 atoms, 160 k-points, spin-polarised, light settings): 72 to 96 min each on 32 vCPUs.", "VASP, check of an input that wasn't run, unfinished: 2 s on 32 vCPUs (Intel Xeon).", "VASP, vdW-DF2 single point with band energies (16 atoms, 320 k-points, bands at 101 k-points, spin-polarised): 12 min on 32 vCPUs (Intel Xeon).", "Together these used 389 vCPU-hours."]}}